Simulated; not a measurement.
{"formula": "La3Ga2CrO9", "space_group": "P-3m1", "property": "magnetic ground state among collinear orders", "method": {"name": "r²SCAN+U (U = 1 eV on Cr)", "program": "dft", "known_error": "On oxides and halides with a U in our tests, it told rightly whether a magnet has a net moment or is an antiferromagnet in 158 of 184, missed measured ordered moments by 0.3 μB on average, and gave an order to 10 of 11 that really have none. Its competing phases and elements may have used any of our builds. Put on one zero, their energies agreed within 0.13 meV per atom in nine of ten, but about one magnetic run in fifty ended in another state."}, "notes": ["The moments are spins alone, and a site's is that within a sphere whose radius is about 0.4 of its atom's shortest bond.", "In our tests on oxides, the gap in r²SCAN with a U missed measured ones by 0.5 eV on average, and was about as often too wide as too narrow.", "The nearest spins form triangles, whose three spins can't all be opposed. So a non-collinear order, which this search leaves out, may be lower."], "caution": "Some of these results are doubtful; see the notes after them.", "structure": {"cell": {"a": 5.485, "c": 6.718}, "sites": [["La", "1a", 0, 0, 0], ["La", "2d", "1/3", "2/3", 0.3347], ["Ga", "2d", "1/3", "2/3", 0.8342], ["Cr", "1b", 0, 0, 0.5], ["O", "3e", 0.5, 0, 0], ["O", "6i", 0.1671, 0.8329, 0.6671]], "relaxed_in": "r²SCAN+U (U = 1 eV on Cr)", "starting_structure": "a calculated one from the Alexandria database"}, "values": {"magnetic_order": "antiferromagnetic", "kind_of_order_is_decided_in_this_method": true, "net_moment_μB_per_formula_unit": 0.0, "site_moments_μB": {"Cr": [2.34, -2.34]}, "list_of_orders": [{"order": "the ground state's order (spins opposed in 2/3 of the Cr–Cr pairs at 5.49 Å and none at 6.72 Å)", "energy_meV_per_magnetic_atom": -4.4}, {"order": "spins opposed in 2/3 of the Cr–Cr pairs at 5.49 Å and all at 6.72 Å", "energy_meV_per_magnetic_atom": -4.4}, {"order": "spins opposed in none of the Cr–Cr pairs at 5.49 Å and all at 6.72 Å", "energy_meV_per_magnetic_atom": -0.1}, {"order": "parallel spins", "energy_meV_per_magnetic_atom": 0}]}, "ground_state": {"method": "r²SCAN+U", "program": "dft", "energy_above_hull_meV_per_atom": 42}, "notes_on_the_results": {"notes": ["By their coarse meshes of k-points, the list's energies can be several meV off.", "Spins are opposed in 2/3 of the Cr–Cr pairs at 5.49 Å and in none at 6.72 Å. The spins form alternating (100) layers, 4.8 Å apart.", "This is the lowest state found from five collinear starts. The list's distances and energies, per Cr, are from rougher runs with fewer k-points, on the structure relaxed from parallel spins. With the full k-points, and relaxed only where that promised a gain, this state lies 4.4 meV per Cr below parallel spins. Relaxing this order promised next to no gain, so its structure is the one to which the parallel start relaxed. The list leaves out the state without moments, which lies at +3076."]}}